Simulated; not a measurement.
{"formula": "CuCdZnF6", "space_group": "C2/c", "property": "relaxed structure and formation energy", "method": {"name": "r²SCAN+U (U = 3 eV on Cu)", "program": "dft", "known_error": "On oxides, oxysalts and halides of mono- and divalent Cu in our tests, each left out of the fit of its elements' energies, it missed measured formation enthalpies by 0.02 eV per atom on average. Its competing phases and elements may have used any of our builds. Put on one zero, their energies agreed within 0.13 meV per atom in nine of ten, but about one magnetic run in fifty ended in another state."}, "notes": ["A learned potential took the relaxation's first steps, and DFT finished it. No distortion of lower symmetry was looked for, except any that an order of spins or orbitals brings, so the crystal may be unstable against one.", "The hull is built from a list of measured and predicted phases of these elements, in the same method. Most of those were relaxed by a learned potential and then loosely by DFT, which in a few left the potential's cell as it was.", "The energies of the metals with a U, and of O₂, F₂ and Cl₂, each have a shift that is fitted to measured formation enthalpies.", "A label such as F1 counts that element's sites, in the structure's order.", "Our list of phases has no other structure of this formula, so none was compared.", "In our tests on five chlorides and bromides, the gap in r²SCAN with a U was up to 1.5 eV too narrow. We have tested no fluoride, whose gap may be several eV too narrow.", "r²SCAN+U can choose the wrong magnetic order, or give one to a crystal that really has none.", "With a U, an order of the d orbitals can distort a crystal far more than it really does."], "caution": "Some of these results are doubtful; see the notes after them.", "values": {"formation_energy_eV_per_atom": -2.303, "energy_above_hull_meV_per_atom": 34, "band_gap_eV": 2.78, "gap_is_direct": false, "least_direct_gap_eV": 2.82, "density_g_per_cm3": 5.19, "volume_Å3_per_atom": 12.62, "magnetic_order": "antiferromagnetic", "kind_of_order_is_decided_in_this_method": false, "net_moment_μB_per_formula_unit": 0.0, "dimensions_of_bonding": 3, "is_polar": false, "nearest_neighbours_Å": {"Cu–F": 1.9, "Zn–F": 2.0, "Cd–F": 2.22}, "neighbours": {"Cu": "6 F (2 at 1.90 and 4 at 2.08 Å) [CuF₆ octahedron, angles 82 to 95°]", "Cd": "6 F (2 at 2.22, 2 at 2.23 and 2 at 2.30 Å) [CdF₆ octahedron]", "Zn": "6 F (2 at 2.00, 2 at 2.01 and 2 at 2.08 Å) [ZnF₆ octahedron, angles 82 to 94°]", "F1": "1 Zn at 2.01 Å, 1 Cu at 2.08 Å and 1 Cd at 2.22 Å", "F2": "1 Zn at 2.00 Å, 1 Cu at 2.08 Å and 1 Cd at 2.23 Å", "F3": "1 Cu at 1.90 Å, 1 Zn at 2.08 Å and 1 Cd at 2.30 Å"}, "shortest_distances_of_other_pairs_Å": {"Cu–Zn": 3.02, "Cd–Zn": 3.78, "Cu–Cd": 3.79}, "lowest_mixture_of_other_formulas": [{"formula": "CuCdF4", "space_group": "I4/mcm", "share_of_atoms": 0.667, "formation_energy_eV_per_atom": -2.203, "structure_is_from": "the Materials Project"}, {"formula": "ZnF2", "space_group": "P4_2/mnm", "share_of_atoms": 0.333, "formation_energy_eV_per_atom": -2.605, "structure_is_from": "the Materials Project"}], "energy_above_that_mixture_meV_per_atom": 34}, "structure": {"cell": {"a": 5.143, "b": 9.289, "c": 9.514, "beta": 91.28}, "sites": [["Cu", "4e", 0, 0.3336, 0.25], ["Cd", "4a", 0, 0, 0], ["Zn", "4e", 0, 0.6628, 0.25], ["F", "8f", 0.1525, 0.4967, 0.6347], ["F", "8f", 0.176, 0.1744, 0.1313], ["F", "8f", 0.1861, 0.1745, 0.6411]], "relaxed_in": "r²SCAN+U (U = 3 eV on Cu)", "before_relaxation": {"source": "a calculated one from the Alexandria database", "space_group": "P-31c", "cell": {"a": 5.34, "c": 9.652}, "sites": [["Cu", "2c", "1/3", "2/3", 0.25], ["Cd", "2b", 0, 0, 0], ["Zn", "2d", "2/3", "1/3", 0.25], ["F", "12i", 0.0022, 0.3519, 0.1359]]}}, "notes_on_the_results": {"notes": ["The lowest orders that were compared lie within 1 meV per magnetic atom of each other, so in this method the crystal would order only below about 10 K, if at all, unless other pairs of spins couple more strongly.", "The crystal's relaxation began in space group P-31c with 18 atoms in the primitive cell, and didn't keep that symmetry.", "Through its 6 F, Cu shares edges with 3 Zn, and corners with 6 Cd. Through its 6 F, Cd shares corners with 6 Cu and 6 Zn. Through its 6 F, Zn shares edges with 3 Cu, and corners with 6 Cd.", "The formation energy is relative to Cu's fitted energy, hcp Cd, hcp Zn and F₂'s fitted energy.", "The magnetic order is undecided, since the lowest states are too close to rank with confidence.", "The gap depends on the order: in r²SCAN+U and on the same k-points, another state, with a net moment of 1.0 μB per formula unit, has a gap that is 0.15 eV narrower.", "Occupations of the d shells' natural orbitals, out of 1 for each spin, with U = 3 eV on Cu: Cu, majority 1.00 × 3, 0.99 × 2 and minority 1.00 × 4, 0.19.", "The electrons with a U may settle in several states, and this is the lowest that a search found in this cell. The orbitals with a U have less symmetry than the starting structure, and the atoms were free to follow.", "The band gap is indirect, from Γ to a point near k = (0.4, 0.01, 0.27). The least direct gap lies at a point near k = (0.32, 0, 0.29). Here k is in the reciprocal axes of the conventional cell."]}, "run_times": {"relaxation_and_ground_state": ["The learned potential PET-MAD, first guess at the structure, which DFT may not use (18 atoms): 11 s on 4 vCPUs (Intel Xeon).", "r²SCAN+U single point (18 atoms, 48 k-points, spin-polarised): 28 s on 4 vCPUs (Intel Xeon).", "r²SCAN+U search for the lowest filling of the orbitals, 3 runs (18 atoms, 12 k-points, spin-polarised, light settings): 25 s to 3.7 min each on 4 vCPUs (Intel Xeon), summing to 7.4 min.", "r²SCAN+U single point, 15 runs (18 atoms): from 11 s (30 k-points, light settings) to 73 s (48 k-points, spin-polarised) on 4 vCPUs (Intel Xeon), summing to 8.1 min.", "r²SCAN+U single point, 8 runs (36 atoms, spin-polarised, light settings): from 9 s to 18 s (both of those: 16 k-points) on 16 vCPUs (Intel Xeon), summing to 94 s.", "r²SCAN+U relaxation, 5 runs (18 atoms, spin-polarised): from 18 s (48 k-points, 8 steps) to 30 s (160 k-points, 2 steps) on 16 vCPUs, summing to 2.1 min.", "r²SCAN+U single point with band energies, 2 runs (18 atoms, 160 k-points, spin-polarised): 51 s (bands at 32 k-points) and 76 s (bands at 79 k-points) on 16 vCPUs (Intel Xeon).", "Together these used 2.6 vCPU-hours."]}}